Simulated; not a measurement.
{"formula": "Ca3Pd3Ga2", "space_group": "Cmcm", "property": "Bader charges", "method": {"name": "r²SCAN, with Bader's analysis of the density", "program": "our DFT code", "known_error": "In our tests on over 100 crystals, our DFT code's and VASP's mean charges of an element differed by 0.01 e in the median, and by about 0.3 e at most, in perchlorates, where our DFT code's match a calculation with all the electrons."}, "notes": ["Sites are numbered by element in the order of the structure's list, and are given only where an element's atoms differ by 0.05 e or more.", "A Bader charge is not an oxidation state: in a salt it's usually smaller, and in an alloy it also counts how the atoms share the space.", "Our own script averages the atoms' charges, and gives any maximum of the density on a bond between two like atoms of a non-metal or metalloid to those atoms.", "Electrons between the atoms, as in an electride, count as an atom's unless the density has a maximum there."], "structure": {"cell": {"a": 4.333, "b": 10.882, "c": 14.494}, "sites": [["Ca", "4c", 0, 0.1321, 0.25], ["Ca", "8f", 0, 0.4199, 0.1089], ["Pd", "4c", 0, 0.8239, 0.25], ["Pd", "8f", 0, 0.1199, 0.0381], ["Ga", "8f", 0, 0.2855, 0.5931]], "relaxed_in": "r²SCAN", "starting_structure": "a calculated one from the Alexandria database"}, "values": {"mean_charges_e": {"Ca": 1.37, "Pd": -1.3, "Ga": -0.1}, "charges_of_unlike_sites_e": {"Pd1": -1.61, "Pd2": -1.14}, "mean_basin_volumes_Å3": {"Ca": 14.7, "Pd": 29.0, "Ga": 20.0}}, "ground_state": {"method": "r²SCAN", "program": "our DFT code", "energy_above_hull_meV_per_atom": 46, "magnetic_order": "none"}, "run_times": {"this_property": ["Our DFT code, r²SCAN single point with Bader charges (16 atoms, 288 k-points): 26 s on 16 vCPUs (Intel Xeon)."]}}